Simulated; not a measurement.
{"material": "amorphous Ge₃₅Sb₃₅Se₃₀", "family": "selector and phase-change alloys", "design": {"base": "Ge", "second": "Sb", "second_percent": 35, "third": "Se", "third_percent": 30, "fourth": null, "fourth_percent": 0}, "nominal_atomic_percent": {"Ge": 35.0, "Sb": 35.0, "Se": 30.0}, "method": "One cell of this glass, which learned potentials quenched from the melt and DFT then relaxed. One cell's values scatter about the glass's. The melts were cooled under a load, which was chosen to bring six trial glasses near their measured densities. So fast a quench leaves more disorder than a real glass has, and the composition may really crystallise or unmix. The cells were relaxed in r²SCAN+rVV10 at one k-point, without spin, first by VASP and then more tightly by our DFT code, which moved this cell's atoms by up to 0.63 Å. The density, the neighbours, the spectrum and HSE06's levels are our DFT code's, of the cells as it left them. The moduli, the formation energy and any dielectric constant are VASP's, of the cells as VASP had left them. A cell counts as relaxed if no force is over 0.15 eV/Å. A learned potential proposes how the ions follow a strain or a field, and directions in which it slides are pinned. That can leave one cell's modulus a fifth too high. The moduli are Voigt's averages, an upper bound. Neighbours are counted within 0.4 Å of the sum of their covalent radii but not across four-membered rings, and their means are over the atoms. The mean bond length averages each kind of bond's median. The formation energy is from the elements' crystals and molecules, whose runs had their own cutoff and k-meshes, with no correction. The electrons' responses are plain r²SCAN's. The spectrum is our DFT code's, of independent electrons on a 2×2×2 mesh, with the empty bands raised by HSE06's shift. Tauc's line is fitted where α is 100,000 to 400,000 per cm. The index is at 1550 nm, from that spectrum alone. The index leaves out the defects' absorption, below the Tauc gap or under 0.25 eV in r²SCAN. A nearly gapless cell's index can be a fifth from the others'. In plain r²SCAN this cell's gap is 0.33 eV at Γ, but 0.01 eV on the spectrum's mesh, so a gap at Γ overstates its band gap.", "check_against_measurements": {"summary": "Against measurements on chalcogenide films and glasses, this method's mean error, and its root-mean-square error in a change, were: density 3% low and 4% (32 cases, and 1 with no value); Young's modulus 14% low and 20% (32 cases); index 7% high and 11% (18 cases); dielectric constant κ 4% high and 24% (8 cases, and 2 with no value); Tauc gap 22% low and 29% (27 cases). Over amorphous materials of all sorts, they were 1% high and 2% for 50 bond lengths, and 1% high and 13% for 53 coordination numbers. Between like materials the Tauc gap did no better than predicting no change. There were too few cases to judge dielectric constant κ. No formation energy or thermal conductivity was compared. The check didn't have our DFT code's relaxation, spectra and levels, so the errors with those are untested.", "properties": {"density": {"bar": "met", "least_change_taken_as_resolved": "10%"}, "Young's modulus": {"bar": "missed, with an error in a change of 20%, against a bar of 13% and 44% for predicting no change", "least_change_taken_as_resolved": "22%"}, "refractive index": {"bar": "missed, with an error in a change of 11%, against a bar of 3.5% and 22% for predicting no change", "least_change_taken_as_resolved": "13%"}, "mean bond length": {"bar": "missed, with an error in a change of 2.7% among films, against a bar of 2% and 22% for predicting no change", "least_change_taken_as_resolved": "4%"}, "mean coordination number": {"bar": "missed, with an error in a change of 13% (15% among films), against a bar of 10% and 69% for predicting no change", "least_change_taken_as_resolved": "17%"}}, "failed": {"Tauc gap, between like materials": "an error in a change of 29%, against a bar of 9% and 24% for predicting no change"}}, "atoms_in_the_cell": {"Ge": 36, "Sb": 36, "Se": 31}, "density_g_per_cm3": 5.459, "youngs_modulus_gpa": null, "mean_coordination": 3.087, "mean_bond_length_angstrom": 2.624, "formation_energy_ev_per_atom": 0.01, "refractive_index": 4.891, "bulk_modulus_gpa": null, "shear_modulus_gpa": null, "hse06_gap_between_levels_at_gamma_ev": 0.449, "failures": ["It gave no response to a field. As VASP had left it, its gap in r²SCAN is under 0.25 eV, which is too narrow for a finite field."], "structure_from_the_learned_potential": {"cubic_cell_side_angstrom": 14.165, "positions_angstrom": {"Ge": [[11.143, 5.6, 7.395], [13.791, 12.177, 10.589], [8.73, 13.931, 8.67], [5.506, 1.128, 12.373], [13.099, 4.8, 1.688], [0.798, 10.391, 14.001], [8.154, 0.301, 4.445], [2.455, 3.213, 12.998], [4.743, 4.168, 14.052], [1.563, 6.111, 11.412], [0.14, 11.182, 3.749], [10.13, 9.618, 2.244], [2.547, 5.213, 6.48], [5.376, 7.413, 1.797], [11.1, 13.382, 8.65], [13.264, 8.733, 0.534], [13.21, 11.374, 5.952], [6.664, 4.415, 2.891], [0.258, 12.783, 0.268], [10.588, 3.683, 13.715], [8.5, 7.869, 9.133], [13.008, 12.705, 2.319], [10.656, 11.984, 2.59], [5.226, 7.702, 7.062], [4.122, 14.09, 4.991], [10.491, 1.994, 6.465], [13.412, 9.04, 2.956], [2.386, 0.02, 0.609], [1.528, 13.729, 7.781], [3.215, 2.771, 6.63], [2.098, 8.627, 5.323], [6.047, 13.169, 3.777], [13.828, 6.357, 14.07], [8.875, 10.191, 9.837], [9.892, 12.737, 4.839], [7.735, 7.929, 6.778]], "Sb": [[9.022, 5.992, 5.428], [8.282, 3.385, 11.074], [9.054, 0.466, 11.286], [6.311, 10.538, 4.159], [9.005, 2.494, 2.921], [6.182, 1.794, 0.678], [11.986, 13.834, 6.183], [13.542, 5.61, 4.198], [0.04, 8.34, 8.187], [7.949, 7.066, 13.031], [11.583, 9.354, 6.762], [0.091, 3.442, 9.329], [8.613, 10.538, 6.041], [14.049, 5.607, 7.447], [4.911, 13.408, 1.282], [11.805, 0.994, 10.512], [13.597, 2.17, 1.221], [5.109, 9.727, 9.999], [5.026, 10.963, 13.843], [9.973, 11.897, 12.732], [2.659, 7.98, 9.797], [3.756, 11.922, 11.337], [3.006, 9.48, 1.13], [0.749, 1.682, 6.296], [11.433, 10.891, 9.482], [11.246, 7.993, 4.018], [12.639, 8.189, 10.626], [2.842, 10.79, 3.723], [1.59, 0.038, 4.043], [2.175, 2.191, 2.161], [7.572, 10.019, 1.608], [8.622, 12.724, 1.014], [13.136, 5.436, 11.584], [7.257, 11.715, 8.373], [7.856, 1.621, 6.84], [4.177, 13.466, 7.626]], "Se": [[1.064, 7.478, 3.258], [0.959, 0.055, 10.029], [0.793, 11.415, 7.59], [12.751, 0.606, 3.437], [2.069, 6.395, 13.735], [10.572, 6.662, 9.591], [10.795, 5.278, 1.409], [4.252, 5.141, 2.136], [10.262, 1.572, 0.835], [11.271, 3.273, 8.384], [6.92, 4.454, 5.395], [5.44, 7.265, 13.44], [7.118, 6.562, 10.572], [4.189, 9.837, 7.482], [4.655, 2.255, 4.785], [12.836, 13.303, 12.654], [8.093, 4.262, 13.532], [7.687, 6.575, 2.304], [1.525, 4.207, 4.352], [4.389, 1.723, 8.432], [10.986, 3.348, 4.559], [3.042, 0.807, 12.456], [10.985, 9.252, 14.135], [4.013, 6.921, 5.102], [8.01, 10.239, 12.06], [2.573, 4.039, 10.608], [4.221, 6.187, 8.683], [5.761, 3.053, 10.946], [0.095, 2.834, 12.836], [6.07, 13.301, 11.197], [0.978, 10.198, 11.596]]}}, "structure_relaxed_by_dft": {"cubic_cell_side_angstrom": 14.217, "positions_angstrom": {"Ge": [[11.276, 5.655, 7.342], [14.085, 12.072, 10.249], [8.839, 14.0, 8.821], [5.446, 0.857, 12.554], [13.109, 4.87, 1.591], [0.623, 10.56, 14.039], [8.222, 0.145, 4.823], [2.475, 3.239, 12.98], [4.933, 3.87, 14.198], [1.658, 6.143, 11.501], [0.055, 11.308, 3.634], [10.12, 9.668, 2.514], [2.611, 5.34, 6.189], [5.335, 7.349, 1.722], [11.231, 13.456, 8.784], [13.247, 8.799, 0.546], [13.508, 11.678, 5.959], [6.928, 4.587, 3.071], [0.025, 13.007, 0.108], [10.61, 3.649, 13.792], [8.482, 7.868, 9.22], [12.894, 12.881, 2.266], [10.594, 12.068, 2.767], [5.27, 7.811, 7.053], [4.277, 14.163, 4.963], [10.524, 2.08, 6.331], [13.317, 9.147, 2.972], [2.249, 0.019, 0.383], [1.728, 14.045, 7.69], [3.393, 2.96, 6.29], [2.001, 8.773, 5.361], [6.263, 13.14, 3.834], [13.819, 6.427, 14.015], [8.865, 10.198, 9.972], [10.102, 12.813, 5.102], [7.786, 7.968, 6.85]], "Sb": [[9.103, 6.023, 5.553], [8.288, 3.134, 11.114], [9.121, 0.354, 11.489], [6.358, 10.558, 4.488], [8.673, 2.116, 2.824], [5.987, 1.328, 0.856], [12.24, 14.059, 6.371], [13.487, 5.591, 4.149], [14.151, 8.593, 8.303], [7.916, 6.872, 13.052], [11.821, 9.727, 6.862], [0.343, 3.635, 9.108], [8.646, 10.591, 6.253], [0.048, 5.909, 7.293], [4.426, 13.163, 1.548], [11.894, 0.958, 10.764], [13.591, 2.202, 1.15], [5.053, 9.594, 10.257], [4.889, 10.943, 13.956], [9.965, 11.607, 13.182], [2.709, 7.967, 9.782], [3.68, 11.833, 11.467], [2.775, 9.496, 1.073], [0.928, 1.864, 6.1], [11.444, 10.929, 9.661], [11.26, 8.024, 4.223], [12.503, 8.045, 10.602], [2.697, 10.839, 3.637], [1.698, 0.083, 3.967], [2.137, 2.158, 1.982], [7.545, 9.934, 1.927], [8.438, 12.662, 1.242], [13.293, 5.369, 11.463], [7.304, 11.826, 8.523], [7.962, 1.676, 7.068], [4.389, 13.927, 7.693]], "Se": [[0.898, 7.562, 3.386], [0.877, 0.103, 9.884], [1.385, 11.717, 7.162], [12.725, 0.683, 3.471], [2.036, 6.351, 13.867], [10.517, 6.553, 9.585], [10.784, 5.334, 1.358], [4.578, 4.912, 2.251], [10.296, 1.526, 0.819], [11.506, 3.364, 8.207], [6.832, 4.754, 5.537], [5.396, 7.079, 13.427], [7.108, 6.47, 10.567], [4.408, 9.975, 7.689], [4.91, 2.23, 4.559], [12.842, 13.078, 12.272], [8.107, 4.118, 13.553], [7.747, 6.742, 2.195], [1.582, 4.411, 4.096], [4.439, 2.22, 8.271], [10.519, 3.429, 4.301], [2.989, 0.828, 12.34], [10.856, 9.172, 0.167], [3.999, 7.201, 5.041], [8.041, 10.127, 12.247], [2.668, 4.105, 10.605], [4.302, 6.229, 8.592], [5.778, 2.715, 11.082], [0.076, 2.856, 12.837], [6.102, 13.089, 11.484], [1.049, 10.226, 11.676]]}}, "structure_as_vasp_had_left_it": {"cubic_cell_side_angstrom": 14.226, "positions_angstrom": {"Ge": [[11.195, 5.59, 7.41], [14.083, 12.076, 10.275], [8.858, 13.99, 8.789], [5.44, 0.926, 12.532], [13.136, 4.914, 1.601], [0.692, 10.529, 14.037], [8.286, 0.418, 4.658], [2.445, 3.216, 13.015], [4.802, 3.983, 14.167], [1.638, 6.139, 11.5], [0.077, 11.314, 3.611], [10.148, 9.719, 2.448], [2.577, 5.326, 6.33], [5.318, 7.373, 1.731], [11.234, 13.377, 8.795], [13.256, 8.813, 0.51], [13.496, 11.592, 5.939], [6.686, 4.361, 2.85], [0.096, 12.975, 0.119], [10.62, 3.538, 13.862], [8.435, 7.821, 9.232], [12.91, 12.866, 2.23], [10.555, 12.141, 2.7], [5.265, 7.743, 7.083], [4.229, 14.177, 4.917], [10.689, 2.111, 6.488], [13.371, 9.143, 2.937], [2.276, 0.073, 0.5], [1.709, 13.997, 7.7], [3.348, 2.931, 6.39], [2.057, 8.771, 5.367], [6.29, 13.268, 3.841], [13.792, 6.449, 14.001], [8.836, 10.158, 9.958], [9.985, 12.879, 5.006], [7.745, 8.008, 6.861]], "Sb": [[9.021, 6.045, 5.601], [8.298, 3.2, 11.105], [9.12, 0.375, 11.443], [6.416, 10.64, 4.397], [9.06, 2.551, 3.02], [6.083, 1.46, 0.791], [12.129, 13.921, 6.317], [13.516, 5.673, 4.157], [14.164, 8.534, 8.323], [7.89, 6.867, 13.151], [11.795, 9.67, 6.897], [0.398, 3.576, 9.144], [8.741, 10.669, 6.173], [14.2, 5.85, 7.334], [4.58, 13.266, 1.489], [11.921, 0.927, 10.737], [13.619, 2.259, 1.176], [5.08, 9.612, 10.229], [4.938, 10.983, 13.931], [9.925, 11.751, 13.067], [2.684, 7.996, 9.802], [3.689, 11.863, 11.446], [2.86, 9.511, 1.09], [0.883, 1.837, 6.166], [11.42, 10.882, 9.764], [11.284, 8.115, 4.235], [12.476, 8.012, 10.62], [2.757, 10.878, 3.659], [1.596, 0.089, 3.967], [2.145, 2.254, 2.073], [7.565, 9.944, 1.836], [8.387, 12.691, 1.15], [13.293, 5.315, 11.473], [7.318, 11.814, 8.465], [8.084, 1.78, 7.056], [4.38, 13.816, 7.647]], "Se": [[0.977, 7.584, 3.344], [0.919, 0.084, 9.914], [1.307, 11.664, 7.212], [12.825, 0.651, 3.488], [1.998, 6.391, 13.858], [10.473, 6.515, 9.652], [10.776, 5.233, 1.427], [4.245, 5.066, 2.111], [10.21, 1.436, 0.967], [11.582, 3.288, 8.406], [6.938, 4.496, 5.393], [5.369, 7.18, 13.435], [7.062, 6.461, 10.62], [4.409, 9.935, 7.658], [4.767, 2.281, 4.561], [12.881, 13.075, 12.317], [8.121, 4.1, 13.571], [7.674, 6.553, 2.125], [1.507, 4.349, 4.229], [4.55, 2.086, 8.255], [11.094, 3.466, 4.565], [2.974, 0.821, 12.402], [10.893, 9.243, 0.114], [4.0, 7.108, 5.077], [8.016, 10.19, 12.23], [2.701, 4.098, 10.66], [4.223, 6.197, 8.62], [5.787, 2.788, 11.055], [0.042, 2.83, 12.848], [6.069, 13.175, 11.402], [1.061, 10.198, 11.667]]}}, "notes_on_the_results": {"why_null": "Values of youngs_modulus_gpa, bulk_modulus_gpa and shear_modulus_gpa that aren't known to be sound are left out."}, "run_times": ["melt and quench on a learned NEP in LAMMPS, and an anneal on PET-MAD-S 1.6, 6 runs (97 to 103 atoms): 729 to 1,339 s each on 4 vCPUs (AMD EPYC, Intel Xeon).", "r²SCAN+rVV10 relaxation in our DFT code, 6 runs (97 to 103 atoms): 86 to 155 s each on 8 vCPUs (AMD EPYC).", "r²SCAN optical spectrum and HSE06 levels in our DFT code, 6 runs (97 to 103 atoms): 116 to 159 s each on 16 vCPUs (AMD EPYC)."]}